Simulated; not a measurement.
{"material": "amorphous Ta₀.₆Ti₀.₄O₁.₉₇N₀.₂₂ on 4H-SiC", "family": "amorphous insulators on GaN and silicon carbide", "design": {"channel": "4H-SiC", "host": "Ta", "guest": "Ti", "share": 0.4, "nitrogen": 0.1}, "what": "one periodic stack of amorphous Ta₀.₆Ti₀.₄O₁.₉₇N₀.₂₂ and 4H-SiC(0001), with two interfaces", "formula": "Ta18Ti12C120H24N8O69Si120", "method": "Quenched from the melt with the learned potential PET-MAD, and partly relaxed in r²SCAN with the channel's inner planes held. The barriers use this stack's line-up, HSE06 edges for the channel, and dielectric-dependent PBE0 edges for the vibrating glass. The channel is two mirrored halves, whose backs are capped with hydrogen and face each other across a gap.", "check_against_measurements": {"summary": "Barriers for holes were compared with 18 photoemission values from three groups, mostly of simple oxides on GaN. A change of insulator within one group's values was 0.63 eV off, against 1.03 eV for predicting no change, but among the metal oxides alone it was hardly better than predicting no change. Barriers for electrons failed the same check (1.6 eV off, no better than no change), and oxynitrides, the interface's own dipole and the other properties are unchecked.", "properties": {"barrier for holes": {"bar": "missed, with an error in a change of 0.63 eV, where 0.5 was allowed and predicting no change gives 1.03", "least_change_taken_as_resolved": "0.65 eV"}}, "failed": {"barrier for electrons": "an error in a change of 1.63 eV, against a bar of 0.50 and 1.60 for predicting no change"}}, "caveats": ["The hybrid's gaps of these glasses can miss those of real films by about 2 eV either way. Silica's is 9.9 eV against a measured 8.9 (Afanas'ev and Stesmans, 2000), and MgO's barriers on GaN are 2.3 eV for holes and 0.1 for electrons, against a measured 1.2 and 2.8 (Supardan and colleagues, 2019)."], "caution": "Some of these results are doubtful; see the notes after them.", "quench_ps": 13.8, "barriers_ev": {"electrons": 0.075, "holes": 1.36}, "r2scan_gap_at_one_k_point_ev": 1.969, "largest_force_left_ev_angstrom": 0.048, "structure_from_learned_potential": {"lattice_angstrom": [[9.228, 5.328, 0.0], [-9.228, 5.328, 0.0], [0.0, 0.0, 45.614]], "sites_fractional": [["Si", 0.9995, 0.4997, 0.6016], ["Si", 0.168, 0.8341, 0.6012], ["Si", 0.9998, 0.9988, 0.6008], ["Si", 0.1664, 0.3367, 0.6013], ["Si", 0.3307, 0.6663, 0.6007], ["Si", 0.3321, 0.1679, 0.6011], ["Si", 0.4974, 0.5007, 0.6005], ["Si", 0.6628, 0.8277, 0.6023], ["Si", 0.5008, 0.0004, 0.6008], ["Si", 0.6658, 0.3326, 0.6005], ["Si", 0.8314, 0.663, 0.6002], ["Si", 0.8313, 0.166, 0.6004], ["C", 0.1644, 0.6665, 0.5874], ["C", 0.3335, 0.0008, 0.5872], ["C", 0.1654, 0.1687, 0.5875], ["C", 0.3307, 0.5007, 0.5867], ["C", 0.4988, 0.8321, 0.5876], ["C", 0.4992, 0.333, 0.5876], ["C", 0.6667, 0.6659, 0.5868], ["C", 0.8309, 0.9975, 0.5885], ["C", 0.6656, 0.1665, 0.5866], ["C", 0.8332, 0.4977, 0.5871], ["C", 0.9998, 0.8316, 0.5875], ["C", 0.9985, 0.3331, 0.5875], ["Si", 0.1661, 0.6666, 0.5457], ["Si", 0.3333, 0.0001, 0.5457], ["Si", 0.1665, 0.1674, 0.5459], ["Si", 0.3327, 0.5002, 0.5456], ["Si", 0.4998, 0.8329, 0.5459], ["Si", 0.4998, 0.3331, 0.5458], ["Si", 0.6667, 0.6668, 0.5457], ["Si", 0.8327, 0.9992, 0.5462], ["Si", 0.6663, 0.1666, 0.5454], ["Si", 0.8335, 0.4995, 0.5456], ["Si", 0.0001, 0.833, 0.5458], ["Si", 0.9998, 0.3335, 0.5458], ["C", 0.1667, 0.5, 0.5319], ["C", 0.3333, 0.8333, 0.5319], ["C", 0.1667, 1.0, 0.5319], ["C", 0.3333, 0.3333, 0.5319], ["C", 0.5, 0.6667, 0.5319], ["C", 0.5, 0.1667, 0.5319], ["C", 0.6667, 0.5, 0.5319], ["C", 0.8333, 0.8333, 0.5319], ["C", 0.6667, 1.0, 0.5319], ["C", 0.8333, 0.3333, 0.5319], ["C", 0.0, 0.6667, 0.5319], ["C", 0.0, 0.1667, 0.5319], ["Si", 0.1667, 0.5, 0.4904], ["Si", 0.3333, 0.8333, 0.4904], ["Si", 0.1667, 1.0, 0.4904], ["Si", 0.3333, 0.3333, 0.4904], ["Si", 0.5, 0.6667, 0.4904], ["Si", 0.5, 0.1667, 0.4904], ["Si", 0.6667, 0.5, 0.4904], ["Si", 0.8333, 0.8333, 0.4904], ["Si", 0.6667, 1.0, 0.4904], ["Si", 0.8333, 0.3333, 0.4904], ["Si", 0.0, 0.6667, 0.4904], ["Si", 0.0, 0.1667, 0.4904], ["C", 0.1667, 0.6667, 0.4766], ["C", 0.3333, 0.0, 0.4766], ["C", 0.1667, 0.1667, 0.4766], ["C", 0.3333, 0.5, 0.4766], ["C", 0.5, 0.8333, 0.4766], ["C", 0.5, 0.3333, 0.4766], ["C", 0.6667, 0.6667, 0.4766], ["C", 0.8333, 0.0, 0.4766], ["C", 0.6667, 0.1667, 0.4766], ["C", 0.8333, 0.5, 0.4766], ["C", 0.0, 0.8333, 0.4766], ["C", 0.0, 0.3333, 0.4766], ["Si", 0.1667, 0.6667, 0.4352], ["Si", 0.3333, 0.0, 0.4352], ["Si", 0.1667, 0.1667, 0.4352], ["Si", 0.3333, 0.5, 0.4352], ["Si", 0.5, 0.8333, 0.4352], ["Si", 0.5, 0.3333, 0.4352], ["Si", 0.6667, 0.6667, 0.4352], ["Si", 0.8333, 0.0, 0.4352], ["Si", 0.6667, 0.1667, 0.4352], ["Si", 0.8333, 0.5, 0.4352], ["Si", 0.0, 0.8333, 0.4352], ["Si", 0.0, 0.3333, 0.4352], ["C", 1.0, 0.5, 0.4215], ["C", 0.1667, 0.8333, 0.4215], ["C", 0.0, 0.0, 0.4215], ["C", 0.1667, 0.3333, 0.4215], ["C", 0.3333, 0.6667, 0.4215], ["C", 0.3333, 0.1667, 0.4215], ["C", 0.5, 0.5, 0.4215], ["C", 0.6667, 0.8333, 0.4215], ["C", 0.5, 1.0, 0.4215], ["C", 0.6667, 0.3333, 0.4215], ["C", 0.8333, 0.6667, 0.4215], ["C", 0.8333, 0.1667, 0.4215], ["Si", 1.0, 0.5, 0.38], ["Si", 0.1667, 0.8333, 0.38], ["Si", 0.0, 0.0, 0.38], ["Si", 0.1667, 0.3333, 0.38], ["Si", 0.3333, 0.6667, 0.38], ["Si", 0.3333, 0.1667, 0.38], ["Si", 0.5, 0.5, 0.38], ["Si", 0.6667, 0.8333, 0.38], ["Si", 0.5, 1.0, 0.38], ["Si", 0.6667, 0.3333, 0.38], ["Si", 0.8333, 0.6667, 0.38], ["Si", 0.8333, 0.1667, 0.38], ["C", 0.1667, 0.6667, 0.3662], ["C", 0.3333, 0.0, 0.3662], ["C", 0.1667, 0.1667, 0.3662], ["C", 0.3333, 0.5, 0.3662], ["C", 0.5, 0.8333, 0.3662], ["C", 0.5, 0.3333, 0.3662], ["C", 0.6667, 0.6667, 0.3662], ["C", 0.8333, 0.0, 0.3662], ["C", 0.6667, 0.1667, 0.3662], ["C", 0.8333, 0.5, 0.3662], ["C", 0.0, 0.8333, 0.3662], ["C", 0.0, 0.3333, 0.3662], ["H", 0.1667, 0.6667, 0.3427], ["H", 0.3333, 0.0, 0.3427], ["H", 0.1667, 0.1667, 0.3427], ["H", 0.3333, 0.5, 0.3427], ["H", 0.5, 0.8333, 0.3427], ["H", 0.5, 0.3333, 0.3427], ["H", 0.6667, 0.6667, 0.3427], ["H", 0.8333, 0.0, 0.3427], ["H", 0.6667, 0.1667, 0.3427], ["H", 0.8333, 0.5, 0.3427], ["H", 0.0, 0.8333, 0.3427], ["H", 0.0, 0.3333, 0.3427], ["Si", 0.0012, 0.5056, 0.9999], ["Si", 0.1662, 0.8361, 0.9997], ["Si", 1.0, 0.0014, 0.0011], ["Si", 0.1684, 0.3365, 0.9987], ["Si", 0.3346, 0.6695, 0.9997], ["Si", 0.3321, 0.165, 0.9994], ["Si", 0.5027, 0.5016, 0.9997], ["Si", 0.6685, 0.8352, 0.0015], ["Si", 0.5029, 0.0036, 0.9992], ["Si", 0.6656, 0.3344, 0.0], ["Si", 0.8323, 0.669, 0.0014], ["Si", 0.8299, 0.1659, 0.9994], ["C", 0.1686, 0.6705, 0.0137], ["C", 0.3343, 0.0003, 0.0132], ["C", 0.1672, 0.1688, 0.0132], ["C", 0.3349, 0.5021, 0.0129], ["C", 0.5013, 0.836, 0.0135], ["C", 0.4979, 0.3324, 0.0134], ["C", 0.6663, 0.6679, 0.0147], ["C", 0.8346, 0.0026, 0.0144], ["C", 0.6666, 0.1692, 0.0139], ["C", 0.8324, 0.5015, 0.0139], ["C", 1.0, 0.8346, 0.0144], ["C", 0.9996, 0.3351, 0.0121], ["Si", 0.1672, 0.6676, 0.0551], ["Si", 0.3337, 1.0, 0.0549], ["Si", 0.167, 0.1673, 0.0549], ["Si", 0.3336, 0.5003, 0.0547], ["Si", 0.5, 0.8338, 0.0551], ["Si", 0.4993, 0.3328, 0.0549], ["Si", 0.6664, 0.6667, 0.0556], ["Si", 0.8337, 0.0007, 0.0555], ["Si", 0.6666, 0.1672, 0.0551], ["Si", 0.8331, 0.5001, 0.0552], ["Si", 0.0001, 0.8334, 0.0555], ["Si", 0.9999, 0.3336, 0.0545], ["C", 0.1667, 0.5, 0.0689], ["C", 0.3333, 0.8333, 0.0689], ["C", 0.1667, 1.0, 0.0689], ["C", 0.3333, 0.3333, 0.0689], ["C", 0.5, 0.6667, 0.0689], ["C", 0.5, 0.1667, 0.0689], ["C", 0.6667, 0.5, 0.0689], ["C", 0.8333, 0.8333, 0.0689], ["C", 0.6667, 1.0, 0.0689], ["C", 0.8333, 0.3333, 0.0689], ["C", 0.0, 0.6667, 0.0689], ["C", 0.0, 0.1667, 0.0689], ["Si", 0.1667, 0.5, 0.1104], ["Si", 0.3333, 0.8333, 0.1104], ["Si", 0.1667, 1.0, 0.1104], ["Si", 0.3333, 0.3333, 0.1104], ["Si", 0.5, 0.6667, 0.1104], ["Si", 0.5, 0.1667, 0.1104], ["Si", 0.6667, 0.5, 0.1104], ["Si", 0.8333, 0.8333, 0.1104], ["Si", 0.6667, 1.0, 0.1104], ["Si", 0.8333, 0.3333, 0.1104], ["Si", 0.0, 0.6667, 0.1104], ["Si", 0.0, 0.1667, 0.1104], ["C", 0.1667, 0.6667, 0.1242], ["C", 0.3333, 0.0, 0.1242], ["C", 0.1667, 0.1667, 0.1242], ["C", 0.3333, 0.5, 0.1242], ["C", 0.5, 0.8333, 0.1242], ["C", 0.5, 0.3333, 0.1242], ["C", 0.6667, 0.6667, 0.1242], ["C", 0.8333, 0.0, 0.1242], ["C", 0.6667, 0.1667, 0.1242], ["C", 0.8333, 0.5, 0.1242], ["C", 0.0, 0.8333, 0.1242], ["C", 0.0, 0.3333, 0.1242], ["Si", 0.1667, 0.6667, 0.1656], ["Si", 0.3333, 0.0, 0.1656], ["Si", 0.1667, 0.1667, 0.1656], ["Si", 0.3333, 0.5, 0.1656], ["Si", 0.5, 0.8333, 0.1656], ["Si", 0.5, 0.3333, 0.1656], ["Si", 0.6667, 0.6667, 0.1656], ["Si", 0.8333, 0.0, 0.1656], ["Si", 0.6667, 0.1667, 0.1656], ["Si", 0.8333, 0.5, 0.1656], ["Si", 0.0, 0.8333, 0.1656], ["Si", 0.0, 0.3333, 0.1656], ["C", 1.0, 0.5, 0.1793], ["C", 0.1667, 0.8333, 0.1793], ["C", 0.0, 0.0, 0.1793], ["C", 0.1667, 0.3333, 0.1793], ["C", 0.3333, 0.6667, 0.1793], ["C", 0.3333, 0.1667, 0.1793], ["C", 0.5, 0.5, 0.1793], ["C", 0.6667, 0.8333, 0.1793], ["C", 0.5, 1.0, 0.1793], ["C", 0.6667, 0.3333, 0.1793], ["C", 0.8333, 0.6667, 0.1793], ["C", 0.8333, 0.1667, 0.1793], ["Si", 1.0, 0.5, 0.2208], ["Si", 0.1667, 0.8333, 0.2208], ["Si", 0.0, 0.0, 0.2208], ["Si", 0.1667, 0.3333, 0.2208], ["Si", 0.3333, 0.6667, 0.2208], ["Si", 0.3333, 0.1667, 0.2208], ["Si", 0.5, 0.5, 0.2208], ["Si", 0.6667, 0.8333, 0.2208], ["Si", 0.5, 1.0, 0.2208], ["Si", 0.6667, 0.3333, 0.2208], ["Si", 0.8333, 0.6667, 0.2208], ["Si", 0.8333, 0.1667, 0.2208], ["C", 0.1667, 0.6667, 0.2346], ["C", 0.3333, 0.0, 0.2346], ["C", 0.1667, 0.1667, 0.2346], ["C", 0.3333, 0.5, 0.2346], ["C", 0.5, 0.8333, 0.2346], ["C", 0.5, 0.3333, 0.2346], ["C", 0.6667, 0.6667, 0.2346], ["C", 0.8333, 0.0, 0.2346], ["C", 0.6667, 0.1667, 0.2346], ["C", 0.8333, 0.5, 0.2346], ["C", 0.0, 0.8333, 0.2346], ["C", 0.0, 0.3333, 0.2346], ["H", 0.1667, 0.6667, 0.2581], ["H", 0.3333, 0.0, 0.2581], ["H", 0.1667, 0.1667, 0.2581], ["H", 0.3333, 0.5, 0.2581], ["H", 0.5, 0.8333, 0.2581], ["H", 0.5, 0.3333, 0.2581], ["H", 0.6667, 0.6667, 0.2581], ["H", 0.8333, 0.0, 0.2581], ["H", 0.6667, 0.1667, 0.2581], ["H", 0.8333, 0.5, 0.2581], ["H", 0.0, 0.8333, 0.2581], ["H", 0.0, 0.3333, 0.2581], ["N", 0.8334, 0.101, 0.8592], ["Ta", 0.149, 0.4875, 0.6649], ["N", 0.3497, 0.9464, 0.8448], ["Ti", 0.1587, 0.335, 0.9231], ["O", 0.1694, 0.8909, 0.7336], ["O", 0.9856, 0.3133, 0.9186], ["O", 0.3301, 0.7621, 0.7924], ["Ta", 0.544, 0.6499, 0.6656], ["N", 0.5106, 0.0052, 0.6389], ["O", 0.5495, 0.4199, 0.9049], ["N", 0.1729, 0.6271, 0.7433], ["O", 0.5446, 0.1143, 0.7945], ["O", 0.7445, 0.8084, 0.7555], ["O", 0.8966, 0.4118, 0.8551], ["Ta", 0.3776, 0.3442, 0.7473], ["N", 0.1736, 0.7032, 0.913], ["O", 0.6509, 0.8107, 0.638], ["O", 0.9939, 0.8431, 0.9211], ["Ti", 0.0581, 0.7022, 0.7251], ["O", 0.1299, 0.0393, 0.6926], ["O", 0.1766, 0.3414, 0.9631], ["O", 0.2643, 0.9793, 0.9022], ["O", 0.7307, 0.7853, 0.8594], ["Ta", 0.4509, 0.9333, 0.8132], ["O", 0.6755, 0.3311, 0.6371], ["O", 0.7562, 0.2935, 0.7442], ["Ta", 0.8882, 0.2686, 0.88], ["O", 0.7071, 0.1799, 0.906], ["O", 0.0417, 0.597, 0.8045], ["O", 0.827, 0.6741, 0.965], ["O", 0.1836, 0.8479, 0.6379], ["O", 0.4517, 0.5169, 0.8579], ["O", 0.7522, 0.3277, 0.6864], ["O", 0.8179, 0.674, 0.8063], ["O", 0.639, 0.5449, 0.6847], ["O", 0.6021, 0.9017, 0.8236], ["O", 0.1589, 0.1637, 0.9165], ["O", 0.3368, 0.6739, 0.964], ["Ta", 0.3428, 0.6639, 0.72], ["O", 0.508, 0.8325, 0.7381], ["O", 0.6621, 0.3438, 0.9641], ["O", 0.2815, 0.6795, 0.8637], ["O", 0.6914, 0.6816, 0.9169], ["Ta", 0.6615, 0.4851, 0.9377], ["O", 0.2499, 0.4961, 0.816], ["O", 0.0205, 0.3674, 0.6942], ["O", 0.9046, 0.6456, 0.7495], ["Ta", 0.8684, 0.5447, 0.8281], ["Ti", 0.0033, 0.1773, 0.7725], ["O", 0.0339, 0.3577, 0.777], ["Ti", 0.2899, 0.069, 0.7161], ["Ta", 0.7774, 0.512, 0.6684], ["O", 0.3173, 0.1606, 0.6369], ["Ta", 0.6616, 0.0367, 0.9336], ["O", 0.8724, 0.1077, 0.7387], ["O", 0.3332, 0.2786, 0.71], ["O", 0.3063, 0.5176, 0.9081], ["O", 0.4695, 0.7999, 0.6842], ["Ti", 0.1691, 0.0095, 0.6566], ["O", 0.9965, 0.9912, 0.9648], ["N", 0.4237, 0.1786, 0.7497], ["Ta", 0.1695, 0.5645, 0.7846], ["O", 0.0089, 0.5015, 0.6384], ["O", 0.0138, 0.9928, 0.6364], ["O", 0.5079, 0.8595, 0.9161], ["O", 0.6853, 0.8429, 0.9656], ["O", 0.7098, 0.0786, 0.6957], ["N", 0.5841, 0.4579, 0.7649], ["O", 0.1625, 0.3598, 0.6374], ["O", 0.1536, 0.8436, 0.9636], ["O", 0.0081, 0.5325, 0.9648], ["Ta", 0.6106, 0.2841, 0.7693], ["O", 0.317, 0.1431, 0.9635], ["O", 0.7096, 0.8056, 0.6961], ["O", 0.5181, 0.0128, 0.9635], ["O", 0.8276, 0.6417, 0.636], ["O", 0.8199, 0.1707, 0.6367], ["Ti", 0.3371, 0.6938, 0.9245], ["O", 0.7457, 0.3935, 0.8035], ["Ta", 0.1823, 0.0183, 0.9338], ["Ti", 0.8379, 0.2517, 0.7134], ["O", 0.3158, 0.6699, 0.6371], ["O", 0.5261, 0.5049, 0.9644], ["O", 0.3481, 0.9964, 0.6854], ["O", 0.7286, 0.5233, 0.8578], ["O", 0.8434, 0.5377, 0.9193], ["Ti", 0.0172, 0.6616, 0.9369], ["O", 0.9335, 0.6281, 0.6917], ["O", 0.1996, 0.6748, 0.6882], ["O", 0.8055, 0.1449, 0.9642], ["O", 0.1943, 0.2297, 0.7668], ["N", 0.4909, 0.5167, 0.6368], ["Ti", 0.787, 0.9552, 0.8347], ["O", 0.9149, 0.0539, 0.8023], ["O", 0.3381, 0.5347, 0.686], ["O", 0.8067, 0.9878, 0.9177], ["Ta", 0.8309, 0.853, 0.9376], ["Ti", 0.3587, 0.8515, 0.663], ["Ta", 0.2689, 0.5041, 0.8568], ["O", 0.0318, 0.7262, 0.8547], ["Ta", 0.7042, 0.9088, 0.7264], ["O", 0.3626, 0.529, 0.7442], ["Ti", 0.7564, 0.6473, 0.7688], ["Ta", 0.21, 0.8176, 0.8723], ["O", 0.1068, 0.3384, 0.8705], ["Ti", 0.6736, 0.1563, 0.6584], ["Ta", 0.6342, 0.6012, 0.8762]]}, "structure_after_r2scan": {"lattice_angstrom": [[9.228, 5.328, 0.0], [-9.228, 5.328, 0.0], [0.0, 0.0, 45.614]], "sites_fractional": [["Si", 0.0003, 0.4988, 0.6015], ["Si", 0.1695, 0.8341, 0.6013], ["Si", 0.9991, 0.9986, 0.6006], ["Si", 0.167, 0.3354, 0.6008], ["Si", 0.3308, 0.6655, 0.6005], ["Si", 0.3326, 0.1663, 0.6009], ["Si", 0.4984, 0.4994, 0.6002], ["Si", 0.6639, 0.8261, 0.602], ["Si", 0.5019, 0.999, 0.6006], ["Si", 0.6668, 0.3314, 0.6006], ["Si", 0.8322, 0.6617, 0.6005], ["Si", 0.8319, 0.1652, 0.6002], ["C", 0.1648, 0.6662, 0.5873], ["C", 0.3344, 0.9999, 0.5871], ["C", 0.1659, 0.1676, 0.5874], ["C", 0.3315, 0.4998, 0.5865], ["C", 0.4995, 0.8306, 0.5875], ["C", 0.4998, 0.3317, 0.5876], ["C", 0.668, 0.6648, 0.5866], ["C", 0.8309, 0.9968, 0.5882], ["C", 0.6665, 0.1659, 0.5865], ["C", 0.8341, 0.497, 0.5871], ["C", 0.0003, 0.8313, 0.5878], ["C", 0.9991, 0.3322, 0.5874], ["Si", 0.166, 0.6667, 0.5458], ["Si", 0.3336, 0.9999, 0.5458], ["Si", 0.1666, 0.1672, 0.5458], ["Si", 0.3329, 0.5001, 0.5455], ["Si", 0.4999, 0.8325, 0.5459], ["Si", 0.4999, 0.3328, 0.5458], ["Si", 0.667, 0.6666, 0.5456], ["Si", 0.8326, 0.999, 0.5461], ["Si", 0.6664, 0.1665, 0.5454], ["Si", 0.8336, 0.4992, 0.5457], ["Si", 0.0001, 0.8327, 0.5459], ["Si", 0.9998, 0.3333, 0.5458], ["C", 0.1667, 0.5, 0.5319], ["C", 0.3333, 0.8333, 0.5319], ["C", 0.1667, 1.0, 0.5319], ["C", 0.3333, 0.3333, 0.5319], ["C", 0.5, 0.6667, 0.5319], ["C", 0.5, 0.1667, 0.5319], ["C", 0.6667, 0.5, 0.5319], ["C", 0.8333, 0.8333, 0.5319], ["C", 0.6667, 1.0, 0.5319], ["C", 0.8333, 0.3333, 0.5319], ["C", 0.0, 0.6667, 0.5319], ["C", 0.0, 0.1667, 0.5319], ["Si", 0.1667, 0.5, 0.4904], ["Si", 0.3333, 0.8333, 0.4904], ["Si", 0.1667, 1.0, 0.4904], ["Si", 0.3333, 0.3333, 0.4904], ["Si", 0.5, 0.6667, 0.4904], ["Si", 0.5, 0.1667, 0.4904], ["Si", 0.6667, 0.5, 0.4904], ["Si", 0.8333, 0.8333, 0.4904], ["Si", 0.6667, 1.0, 0.4904], ["Si", 0.8333, 0.3333, 0.4904], ["Si", 0.0, 0.6667, 0.4904], ["Si", 0.0, 0.1667, 0.4904], ["C", 0.1667, 0.6667, 0.4766], ["C", 0.3333, 0.0, 0.4766], ["C", 0.1667, 0.1667, 0.4766], ["C", 0.3333, 0.5, 0.4766], ["C", 0.5, 0.8333, 0.4766], ["C", 0.5, 0.3333, 0.4766], ["C", 0.6667, 0.6667, 0.4766], ["C", 0.8333, 0.0, 0.4766], ["C", 0.6667, 0.1667, 0.4766], ["C", 0.8333, 0.5, 0.4766], ["C", 0.0, 0.8333, 0.4766], ["C", 0.0, 0.3333, 0.4766], ["Si", 0.1667, 0.6667, 0.4352], ["Si", 0.3333, 0.0, 0.4352], ["Si", 0.1667, 0.1667, 0.4352], ["Si", 0.3333, 0.5, 0.4352], ["Si", 0.5, 0.8333, 0.4352], ["Si", 0.5, 0.3333, 0.4352], ["Si", 0.6667, 0.6667, 0.4352], ["Si", 0.8333, 0.0, 0.4352], ["Si", 0.6667, 0.1667, 0.4352], ["Si", 0.8333, 0.5, 0.4352], ["Si", 0.0, 0.8333, 0.4352], ["Si", 0.0, 0.3333, 0.4352], ["C", 1.0, 0.5, 0.4215], ["C", 0.1667, 0.8333, 0.4215], ["C", 0.0, 0.0, 0.4215], ["C", 0.1667, 0.3333, 0.4215], ["C", 0.3333, 0.6667, 0.4215], ["C", 0.3333, 0.1667, 0.4215], ["C", 0.5, 0.5, 0.4215], ["C", 0.6667, 0.8333, 0.4215], ["C", 0.5, 1.0, 0.4215], ["C", 0.6667, 0.3333, 0.4215], ["C", 0.8333, 0.6667, 0.4215], ["C", 0.8333, 0.1667, 0.4215], ["Si", 1.0, 0.5, 0.38], ["Si", 0.1667, 0.8333, 0.38], ["Si", 0.0, 0.0, 0.38], ["Si", 0.1667, 0.3333, 0.38], ["Si", 0.3333, 0.6667, 0.38], ["Si", 0.3333, 0.1667, 0.38], ["Si", 0.5, 0.5, 0.38], ["Si", 0.6667, 0.8333, 0.38], ["Si", 0.5, 1.0, 0.38], ["Si", 0.6667, 0.3333, 0.38], ["Si", 0.8333, 0.6667, 0.38], ["Si", 0.8333, 0.1667, 0.38], ["C", 0.1667, 0.6667, 0.3662], ["C", 0.3333, 0.0, 0.3662], ["C", 0.1667, 0.1667, 0.3662], ["C", 0.3333, 0.5, 0.3662], ["C", 0.5, 0.8333, 0.3662], ["C", 0.5, 0.3333, 0.3662], ["C", 0.6667, 0.6667, 0.3662], ["C", 0.8333, 0.0, 0.3662], ["C", 0.6667, 0.1667, 0.3662], ["C", 0.8333, 0.5, 0.3662], ["C", 0.0, 0.8333, 0.3662], ["C", 0.0, 0.3333, 0.3662], ["H", 0.1667, 0.6667, 0.3427], ["H", 0.3333, 0.0, 0.3427], ["H", 0.1667, 0.1667, 0.3427], ["H", 0.3333, 0.5, 0.3427], ["H", 0.5, 0.8333, 0.3427], ["H", 0.5, 0.3333, 0.3427], ["H", 0.6667, 0.6667, 0.3427], ["H", 0.8333, 0.0, 0.3427], ["H", 0.6667, 0.1667, 0.3427], ["H", 0.8333, 0.5, 0.3427], ["H", 0.0, 0.8333, 0.3427], ["H", 0.0, 0.3333, 0.3427], ["Si", 0.001, 0.5045, 0.9998], ["Si", 0.1661, 0.8351, 0.9998], ["Si", 0.9999, 0.0007, 0.0011], ["Si", 0.1683, 0.3355, 0.9989], ["Si", 0.3342, 0.6682, 0.0], ["Si", 0.332, 0.1642, 0.9994], ["Si", 0.5025, 0.5008, 0.9996], ["Si", 0.6681, 0.8344, 0.0015], ["Si", 0.5025, 0.0024, 0.9992], ["Si", 0.6657, 0.3335, 0.0001], ["Si", 0.8321, 0.668, 0.0014], ["Si", 0.8299, 0.1651, 0.9994], ["C", 0.1682, 0.6695, 0.0137], ["C", 0.3343, 0.9997, 0.0131], ["C", 0.1671, 0.168, 0.0131], ["C", 0.3349, 0.5012, 0.0129], ["C", 0.5011, 0.8351, 0.0134], ["C", 0.4979, 0.3317, 0.0133], ["C", 0.6661, 0.6673, 0.0145], ["C", 0.8345, 0.0018, 0.0143], ["C", 0.6666, 0.1684, 0.0138], ["C", 0.8325, 0.5007, 0.0138], ["C", 1.0, 0.8339, 0.0143], ["C", 0.9995, 0.3343, 0.012], ["Si", 0.167, 0.6674, 0.055], ["Si", 0.3337, 0.9998, 0.0548], ["Si", 0.1669, 0.1671, 0.0549], ["Si", 0.3337, 0.5, 0.0547], ["Si", 0.5, 0.8337, 0.055], ["Si", 0.4992, 0.3326, 0.0549], ["Si", 0.6663, 0.6666, 0.0555], ["Si", 0.8337, 0.0005, 0.0554], ["Si", 0.6665, 0.167, 0.055], ["Si", 0.8331, 0.4999, 0.0552], ["Si", 0.9999, 0.8332, 0.0554], ["Si", 0.9997, 0.3333, 0.0544], ["C", 0.1667, 0.5, 0.0689], ["C", 0.3333, 0.8333, 0.0689], ["C", 0.1667, 1.0, 0.0689], ["C", 0.3333, 0.3333, 0.0689], ["C", 0.5, 0.6667, 0.0689], ["C", 0.5, 0.1667, 0.0689], ["C", 0.6667, 0.5, 0.0689], ["C", 0.8333, 0.8333, 0.0689], ["C", 0.6667, 1.0, 0.0689], ["C", 0.8333, 0.3333, 0.0689], ["C", 0.0, 0.6667, 0.0689], ["C", 0.0, 0.1667, 0.0689], ["Si", 0.1667, 0.5, 0.1104], ["Si", 0.3333, 0.8333, 0.1104], ["Si", 0.1667, 1.0, 0.1104], ["Si", 0.3333, 0.3333, 0.1104], ["Si", 0.5, 0.6667, 0.1104], ["Si", 0.5, 0.1667, 0.1104], ["Si", 0.6667, 0.5, 0.1104], ["Si", 0.8333, 0.8333, 0.1104], ["Si", 0.6667, 1.0, 0.1104], ["Si", 0.8333, 0.3333, 0.1104], ["Si", 0.0, 0.6667, 0.1104], ["Si", 0.0, 0.1667, 0.1104], ["C", 0.1667, 0.6667, 0.1242], ["C", 0.3333, 0.0, 0.1242], ["C", 0.1667, 0.1667, 0.1242], ["C", 0.3333, 0.5, 0.1242], ["C", 0.5, 0.8333, 0.1242], ["C", 0.5, 0.3333, 0.1242], ["C", 0.6667, 0.6667, 0.1242], ["C", 0.8333, 0.0, 0.1242], ["C", 0.6667, 0.1667, 0.1242], ["C", 0.8333, 0.5, 0.1242], ["C", 0.0, 0.8333, 0.1242], ["C", 0.0, 0.3333, 0.1242], ["Si", 0.1667, 0.6667, 0.1656], ["Si", 0.3333, 0.0, 0.1656], ["Si", 0.1667, 0.1667, 0.1656], ["Si", 0.3333, 0.5, 0.1656], ["Si", 0.5, 0.8333, 0.1656], ["Si", 0.5, 0.3333, 0.1656], ["Si", 0.6667, 0.6667, 0.1656], ["Si", 0.8333, 0.0, 0.1656], ["Si", 0.6667, 0.1667, 0.1656], ["Si", 0.8333, 0.5, 0.1656], ["Si", 0.0, 0.8333, 0.1656], ["Si", 0.0, 0.3333, 0.1656], ["C", 1.0, 0.5, 0.1793], ["C", 0.1667, 0.8333, 0.1793], ["C", 0.0, 0.0, 0.1793], ["C", 0.1667, 0.3333, 0.1793], ["C", 0.3333, 0.6667, 0.1793], ["C", 0.3333, 0.1667, 0.1793], ["C", 0.5, 0.5, 0.1793], ["C", 0.6667, 0.8333, 0.1793], ["C", 0.5, 1.0, 0.1793], ["C", 0.6667, 0.3333, 0.1793], ["C", 0.8333, 0.6667, 0.1793], ["C", 0.8333, 0.1667, 0.1793], ["Si", 1.0, 0.5, 0.2208], ["Si", 0.1667, 0.8333, 0.2208], ["Si", 0.0, 0.0, 0.2208], ["Si", 0.1667, 0.3333, 0.2208], ["Si", 0.3333, 0.6667, 0.2208], ["Si", 0.3333, 0.1667, 0.2208], ["Si", 0.5, 0.5, 0.2208], ["Si", 0.6667, 0.8333, 0.2208], ["Si", 0.5, 1.0, 0.2208], ["Si", 0.6667, 0.3333, 0.2208], ["Si", 0.8333, 0.6667, 0.2208], ["Si", 0.8333, 0.1667, 0.2208], ["C", 0.1667, 0.6667, 0.2346], ["C", 0.3333, 0.0, 0.2346], ["C", 0.1667, 0.1667, 0.2346], ["C", 0.3333, 0.5, 0.2346], ["C", 0.5, 0.8333, 0.2346], ["C", 0.5, 0.3333, 0.2346], ["C", 0.6667, 0.6667, 0.2346], ["C", 0.8333, 0.0, 0.2346], ["C", 0.6667, 0.1667, 0.2346], ["C", 0.8333, 0.5, 0.2346], ["C", 0.0, 0.8333, 0.2346], ["C", 0.0, 0.3333, 0.2346], ["H", 0.1667, 0.6667, 0.2581], ["H", 0.3333, 0.0, 0.2581], ["H", 0.1667, 0.1667, 0.2581], ["H", 0.3333, 0.5, 0.2581], ["H", 0.5, 0.8333, 0.2581], ["H", 0.5, 0.3333, 0.2581], ["H", 0.6667, 0.6667, 0.2581], ["H", 0.8333, 0.0, 0.2581], ["H", 0.6667, 0.1667, 0.2581], ["H", 0.8333, 0.5, 0.2581], ["H", 0.0, 0.8333, 0.2581], ["H", 0.0, 0.3333, 0.2581], ["N", 0.8404, 0.0963, 0.8587], ["Ta", 0.1559, 0.488, 0.6642], ["N", 0.3536, 0.9323, 0.8461], ["Ti", 0.1593, 0.3312, 0.9236], ["O", 0.1854, 0.8753, 0.7332], ["O", 0.987, 0.312, 0.9189], ["O", 0.3364, 0.7505, 0.7932], ["Ta", 0.5548, 0.6455, 0.6656], ["N", 0.513, 0.0019, 0.6385], ["O", 0.5536, 0.4185, 0.9047], ["N", 0.1881, 0.6118, 0.7435], ["O", 0.5494, 0.0986, 0.7951], ["O", 0.7617, 0.7962, 0.7536], ["O", 0.901, 0.4058, 0.8559], ["Ta", 0.3902, 0.3324, 0.746], ["N", 0.175, 0.6987, 0.9131], ["O", 0.6555, 0.8071, 0.6377], ["O", 0.994, 0.8404, 0.921], ["Ti", 0.0743, 0.6884, 0.7245], ["O", 0.1442, 0.0207, 0.6928], ["O", 0.1777, 0.3403, 0.9632], ["O", 0.2632, 0.9756, 0.9023], ["O", 0.7511, 0.7837, 0.8594], ["Ta", 0.4573, 0.9199, 0.8145], ["O", 0.6778, 0.328, 0.6371], ["O", 0.7614, 0.277, 0.7444], ["Ta", 0.8903, 0.2614, 0.8805], ["O", 0.7071, 0.1722, 0.9055], ["O", 0.0444, 0.5866, 0.8047], ["O", 0.8267, 0.6724, 0.9648], ["O", 0.1868, 0.8509, 0.6383], ["O", 0.4618, 0.5324, 0.8583], ["O", 0.7581, 0.3219, 0.6865], ["O", 0.8266, 0.6639, 0.8051], ["O", 0.6468, 0.5395, 0.685], ["O", 0.6086, 0.8891, 0.825], ["O", 0.1569, 0.159, 0.9165], ["O", 0.335, 0.6708, 0.9643], ["Ta", 0.359, 0.6562, 0.72], ["O", 0.5258, 0.8266, 0.737], ["O", 0.663, 0.342, 0.9639], ["O", 0.2631, 0.6621, 0.8627], ["O", 0.6921, 0.6802, 0.9167], ["Ta", 0.6618, 0.4835, 0.9381], ["O", 0.2506, 0.4812, 0.8165], ["O", 0.0282, 0.3657, 0.6935], ["O", 0.9194, 0.6289, 0.7491], ["Ta", 0.8725, 0.5382, 0.8289], ["Ti", 0.0137, 0.1708, 0.7722], ["O", 0.0373, 0.3474, 0.7769], ["Ti", 0.3076, 0.0568, 0.7169], ["Ta", 0.785, 0.5072, 0.6682], ["O", 0.3179, 0.1566, 0.6368], ["Ta", 0.6615, 0.0322, 0.9341], ["O", 0.8873, 0.102, 0.7377], ["O", 0.349, 0.2654, 0.7088], ["O", 0.3055, 0.5135, 0.9079], ["O", 0.48, 0.791, 0.683], ["Ti", 0.1634, 0.0066, 0.6553], ["O", 0.9967, 0.9898, 0.9646], ["N", 0.4331, 0.1672, 0.7503], ["Ta", 0.1737, 0.5541, 0.7858], ["O", 0.0104, 0.4994, 0.6384], ["O", 0.0092, 0.9961, 0.6365], ["O", 0.5077, 0.8548, 0.9157], ["O", 0.6841, 0.8423, 0.9653], ["O", 0.7225, 0.0754, 0.6946], ["N", 0.5982, 0.4458, 0.7632], ["O", 0.1657, 0.3581, 0.6369], ["O", 0.1542, 0.8418, 0.9635], ["O", 0.0078, 0.5301, 0.9646], ["Ta", 0.6225, 0.2716, 0.7704], ["O", 0.3178, 0.1425, 0.9634], ["O", 0.7286, 0.8079, 0.6943], ["O", 0.5167, 0.0098, 0.9633], ["O", 0.83, 0.6398, 0.6362], ["O", 0.8218, 0.1689, 0.6365], ["Ti", 0.339, 0.6898, 0.9251], ["O", 0.7517, 0.383, 0.8038], ["Ta", 0.183, 0.0154, 0.9341], ["Ti", 0.8478, 0.2457, 0.7128], ["O", 0.314, 0.6676, 0.6368], ["O", 0.5252, 0.5036, 0.9641], ["O", 0.3892, 0.997, 0.6892], ["O", 0.7228, 0.5105, 0.8563], ["O", 0.8445, 0.5386, 0.9189], ["Ti", 0.0174, 0.6597, 0.9371], ["O", 0.9428, 0.6188, 0.6912], ["O", 0.21, 0.6734, 0.6892], ["O", 0.8059, 0.1437, 0.9641], ["O", 0.2043, 0.2248, 0.7652], ["N", 0.4961, 0.5144, 0.6366], ["Ti", 0.7976, 0.9502, 0.8348], ["O", 0.9227, 0.046, 0.8017], ["O", 0.3438, 0.5289, 0.6846], ["O", 0.8082, 0.9858, 0.9174], ["Ta", 0.8312, 0.8511, 0.9378], ["Ti", 0.3707, 0.8511, 0.6638], ["Ta", 0.2684, 0.4957, 0.8576], ["O", 0.0291, 0.72, 0.8544], ["Ta", 0.723, 0.9027, 0.726], ["O", 0.3908, 0.5237, 0.7411], ["Ti", 0.7707, 0.6341, 0.7672], ["Ta", 0.2063, 0.8102, 0.8729], ["O", 0.1086, 0.3279, 0.8712], ["Ti", 0.6761, 0.1514, 0.6587], ["Ta", 0.6417, 0.6002, 0.876]]}, "definitions": "The barrier for holes is the channel's valence edge less the insulator's, and that for electrons is the insulator's conduction edge less the channel's. By our own rule, the glass's valence edge passes over one filled level for every 20 anions, which in oxides usually puts it 0.2 to 0.7 eV under the highest, and with nitrogen can put it further. Its conduction edge passes over up to as many empty levels that are spread over fewer than ten atoms.", "notes_on_the_results": {"known_limit": "Against 12 measured cases on GaN and SiC, ten of this method's conduction edges were within about 0.8 eV, as often high as low. MgO's was about 3 eV too low, and that of an oxide of Al and Ti 1.5 eV too high. So a change in the barrier for electrons between insulators was no better than predicting none. "}, "run_times": ["r²SCAN and HSE06 on the channel's crystal (8 atoms): 8 s on 16 vCPUs (Intel Xeon).", "melt, quench and vibrations of the glass with PET-MAD, 6 runs (102 atoms): 903 to 2,174 s each on 4 vCPUs (AMD EPYC, Intel Xeon).", "r²SCAN relaxation of the glass in the DFT code, 6 runs (102 atoms): 172 to 841 s each on 16 vCPUs (AMD EPYC, Intel Xeon).", "levels of the glass in the DFT code, once with HSE06 and twice with dielectric-dependent PBE0, 6 runs (102 atoms): 287 to 978 s each on 16 vCPUs (AMD EPYC, Intel Xeon).", "melt and quench of the insulator on the channel with PET-MAD, 10 runs (275 atoms): 921 to 2,234 s each on 16 vCPUs (AMD EPYC, Intel Xeon).", "r²SCAN relaxation of the stack in the DFT code, 10 runs (371 atoms): 203 to 427 s each on 16 vCPUs (AMD EPYC, Intel Xeon)."]}